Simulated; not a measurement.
{"formula": "Mg2MnMoO6", "space_group": "P1", "property": "Bader charges", "method": {"name": "r²SCAN+U (U = 1.7 eV on Mn and 2.7 eV on Mo), with Bader's analysis of the density", "program": "our DFT code", "known_error": "In our tests on over 100 crystals, our DFT code's and VASP's mean charges of an element differed by 0.01 e in the median, and by about 0.3 e at most, in perchlorates, where our DFT code's match a calculation with all the electrons."}, "notes": ["Sites are numbered by element in the order of the structure's list, and are given only where an element's atoms differ by 0.05 e or more.", "A Bader charge is not an oxidation state: in a salt it's usually smaller, and in an alloy it also counts how the atoms share the space.", "Our own script averages the atoms' charges, and gives any maximum of the density on a bond between two like atoms of a non-metal or metalloid to those atoms.", "The remaining notes are on the crystal's structure and ground state.", "The gap in r²SCAN+U may be too narrow, but a U on Mo or W can also open a gap in a crystal that is really a metal.", "r²SCAN+U can choose the wrong magnetic order, or give one to a crystal that really has none."], "structure": {"cell": {"a": 5.067, "b": 5.109, "c": 5.426, "alpha": 117.69, "beta": 90.26, "gamma": 118.12}, "sites": [["Mg", "1a", 0, 0, 0], ["Mg", "1a", 0.4868, 0.0056, 0.5094], ["Mn", "1a", 0.2034, 0.4277, 0.633], ["Mo", "1a", 0.6992, 0.4152, 0.1282], ["O", "1a", 0.0787, 0.5165, 0.3435], ["O", "1a", 0.3003, 0.237, 0.8261], ["O", "1a", 0.4054, 0.2361, 0.3294], ["O", "1a", 0.6033, 0.949, 0.8453], ["O", "1a", 0.7729, 0.8578, 0.2989], ["O", "1a", 0.915, 0.5133, 0.8272]], "relaxed_in": "r²SCAN+U (U = 1.7 eV on Mn and 2.7 eV on Mo)", "starting_structure": "a calculated one from the Alexandria database"}, "values": {"mean_charges_e": {"Mg": 1.76, "Mn": 1.82, "Mo": 2.66, "O": -1.33}, "charges_of_unlike_sites_e": {"O1": -1.3, "O2": -1.37, "O3": -1.36, "O4": -1.35, "O5": -1.26, "O6": -1.35}, "mean_basin_volumes_Å3": {"Mg": 4.7, "Mn": 8.2, "Mo": 9.4, "O": 13.0}}, "ground_state": {"method": "r²SCAN+U", "program": "our DFT code", "energy_above_hull_meV_per_atom": 50, "magnetic_order": "ferromagnetic"}, "run_times": {"this_property": ["Our DFT code, r²SCAN+U single point with Bader charges (10 atoms, 384 k-points, spin-polarised): 53 s on 16 vCPUs (Intel Xeon)."]}}